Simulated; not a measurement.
{"formula": "Ag2HgSiTeSe3", "space_group": "Cm", "property": "surface energy and band edges", "of": {"face": "(1 1 1)", "terminations": ["Se, with Si at 0.32 Å, Se at 0.62 Å and Ag at 1.00 Å beneath it as cut", "Ag, with Se at 0.37 Å and Hg at 0.48 Å beneath it as cut"]}, "method": {"name": "r²SCAN+rVV10 on a slab", "program": "dft"}, "notes": ["The cut breaks 4.8 Ag–Se (2.59 to 2.60 Å), 1.6 Ag–Te (2.81 Å), 1.6 Hg–Se (2.73 Å) and 1.6 Si–Te (2.54 Å) bonds per nm², for the two new faces together.", "The slab's two sides differ, so its energy and stress are their means, and any pair of numbers is in the order of the terminations.", "The slab is bare and stoichiometric. A learned potential (PET-OMat) chose its cut and starting positions, from which r²SCAN+rVV10 relaxed it, with its middle held.", "The values leave out spin–orbit coupling.", "The remaining notes are on the crystal's structure and ground state.", "r²SCAN+rVV10 puts Cu's and Ag's filled d levels too high, so such a compound's gap is typically 0.6 to 1.1 eV too narrow, and can close."], "caution": "Some of these results are doubtful; see the notes after them.", "values": {"mean_surface_energy_J_per_m2": null, "ionisation_energy_eV": null, "electron_affinity_eV": null}, "structure": {"cell": {"a": 8.509, "b": 8.251, "c": 7.282, "beta": 124.3}, "sites": [["Ag", "4b", 0, 0.2202, 0], ["Hg", "2a", 0.4348, 0, 0.4897], ["Si", "2a", 0.9454, 0, 0.4789], ["Te", "2a", 0.3035, 0, 0.7594], ["Se", "2a", 0.828, 0, 0.6915], ["Se", "4b", 0.3619, 0.2784, 0.2511]], "relaxed_in": "r²SCAN+rVV10", "starting_structure": "a calculated one from the Open Quantum Materials Database", "slab": {"atoms": 48, "thickness_A": 20.1, "surface_cell": {"a": 5.93, "b": 11.0, "gamma": 75.3}}}, "ground_state": {"method": "r²SCAN+rVV10", "program": "dft", "energy_above_hull_meV_per_atom": 51, "magnetic_order": "none"}, "notes_on_the_results": {"notes": ["More than 3.5 Å below the face, neighbouring atoms move 0.6 Å against each other as the slab relaxes, so it may no longer be a piece of this crystal. So its figures are unreliable, and none is given as a value.", "The remaining notes are on the crystal's structure and ground state.", "The crystal's relaxation moved far from the starting structure."], "on_the_method": {"known_error": "None applies, since it gives no value."}}, "run_times": {"this_property": ["The learned potential PET-OMat, first guess at the structure, which DFT may not use (8 atoms): 10 s on 4 vCPUs (AMD EPYC).", "The learned potential PET-OMat, screening and relaxations of candidate slabs, 4 runs (at most 128 atoms): from 88 s (1 face) to 6.7 min (13 faces) on 16 vCPUs (AMD EPYC), summing to 12 min.", "r²SCAN+rVV10 single point, 26 runs: from 21 s (16 atoms, 84 k-points) to 4.1 min (64 atoms, 40 k-points, cell with vacuum) on 16 vCPUs, summing to 43 min.", "r²SCAN+rVV10 single point, 2 runs (8 atoms): 20 s (150 k-points) and 37 s (165 k-points) on 4 vCPUs (AMD EPYC).", "r²SCAN+rVV10 relaxation in a fixed cell, 7 runs (8 k-points, cell with vacuum): from 50 s (32 atoms, 8 steps) to 4.7 min (64 atoms, 14 steps) on 16 vCPUs (AMD EPYC), summing to 16 min.", "r²SCAN+rVV10 single point with band energies, 3 runs (cell with vacuum): from 1.9 min (48 atoms, 15 k-points, bands at 22 k-points) to 3.5 min (64 atoms, 12 k-points, bands at 17 k-points) on 16 vCPUs (AMD EPYC), summing to 8.8 min.", "r²SCAN+rVV10 single point with band energies, 2 runs (8 atoms, bands at 1 k-point): 12 s (75 k-points) and 17 s (100 k-points) on 4 vCPUs (AMD EPYC).", "HSE06 single point with band energies, 2 runs (8 atoms, 75 k-points, bands at 5 k-points): 33 to 56 s each on 16 vCPUs.", "HSE06 single point (8 atoms, 75 k-points): 77 s on 16 vCPUs (Intel Xeon).", "Together these used 22 vCPU-hours.", "These runs were for 7 cuts of its faces together."]}}